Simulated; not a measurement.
{"formula": "Tb7RhI12", "space_group": "R-3", "property": "point defect", "of": {"defect": "Te on I's site", "site": ["I", "18f", 0.0507, 0.1817, 0.8401]}, "method": {"name": "r²SCAN+rVV10 supercell at one k-point, searched from several starting structures in PBEsol, corrected for its size, and set against HSE06's band edges", "program": "VASP 6.6.1, with our DFT code for the band edges and the permittivity, our DFT code for the search for higher spins, and pydefect 0.10.1 for the correction", "known_error": "Twenty-four acceptors' levels were 0.26 eV from measured ones on average, and mostly too deep; formation energies were 0.5 eV off for Schottky and Frenkel pairs, nearly all in halides, and a like calculation of neutral oxygen vacancies was 0.8 eV off."}, "notes": ["I₂ is taken as no richer than at 1000 K and 1 bar, and all else is at 0 K.", "Only the nearest neighbours are listed, so longer bonds may be left out.", "The remaining notes are on the crystal's structure and ground state.", "Tb is calculated as trivalent, with its 4f electrons held in the core, so their moment and levels are left out. Its PAW file is pslibrary's, regenerated with an added f projector that was set by agreement with VASP.", "The ground state's values with spin–orbit coupling are our DFT code's without it, plus the changes that VASP finds in r²SCAN, since our DFT code can't add it with our PAW files that hold 4f electrons in the core."], "caution": "Some of these results are doubtful; see the notes after them.", "structure": {"cell": {"a": 15.436, "c": 10.733}, "sites": [["Tb", "3a", 0, 0, 0], ["Tb", "18f", 0.0442, 0.16, 0.3591], ["Rh", "3b", 0, 0, 0.5], ["I", "18f", 0.016, 0.5876, 0.16], ["I", "18f", 0.0507, 0.1817, 0.8401]], "relaxed_in": "r²SCAN+rVV10", "starting_structure": "a calculated one from the Materials Project"}, "values": {"host_band_gap_eV": 0.45, "stable_charges": null, "transition_levels": [{"charges": "0/-1", "above_valence_band_eV": null, "below_conduction_band_eV": null}], "formation_energy_with_fermi_level_at_valence_band_top_eV": {"0": null, "-1": 0.68}, "formation_energy_with_fermi_level_in_mid_gap_eV": 0.45, "growth_for_these_energies": {"favours_the_defect": "most", "chemical_potentials_from_elements_at_0_K_eV": {"Te": -2.64, "I": -1.97}, "in_equilibrium_with": ["solid Tb₆RhI₁₀ (structure by analogy)", "solid TbI₃ (structure by analogy)", "solid TbTe from OQMD"]}}, "ground_state": {"method": "r²SCAN+rVV10", "program": "our DFT code", "energy_above_hull_meV_per_atom": 0, "magnetic_order_without_4f_moments": "none"}, "notes_on_the_results": {"notes": ["Charges from +1 to −1 were calculated, in a supercell of 60 atoms whose images lie 10.7 Å apart. There, at one mean-value k-point, away from Γ, VASP relaxed nine defect structures with PBEsol, and then, with r²SCAN+rVV10, the best at each charge that the defect held. A relaxation stops, often at its first step in the second functional, once it is predicted to gain under 4 meV more in the first or 8 meV in the second, and that gain is counted. One that runs out of steps may have up to 50 meV left. The size correction (after Kumagai and Oba) uses a static permittivity of 10.1 to 18.6 by axis, from our DFT code's perturbation theory with r²SCAN. That functional gives this crystal a direct gap of only 0.19 eV, so the permittivity is a rough one, from a coarse k-mesh that avoids the points of high symmetry. Of two sites it is on the one that is lowest at a charge of −1, by 0.35 eV in PBEsol. Its other charges were started only there, and on another site its levels may differ.", "Aligned by the mean electrostatic potential, HSE06's valence-band top lies 0.13 eV below r²SCAN+rVV10's, and its conduction-band bottom 0.18 eV above r²SCAN+rVV10's, whose gap is 0.14 eV with the supercell's settings. These values leave out spin–orbit coupling, which hardly changes the ground state's gap. The 4f electrons of Tb are held in the core, so any band edge, level or trapping that they would bring is left out. Unless it is said below, a deep level stays put while those edges move, so its depth changes by that edge's shift.", "The level (0/−1) isn't settled: at a charge of 0, not every starting structure settled in the search for a distortion that traps its hole. It isn't known whether the defect can turn positive.", "At a charge of −1, it has 3 Tb at 2.89 to 3.09 Å, where I had 3 Tb at 3.04 to 3.20 Å.", "Where a closed shell's last filled and first empty orbitals lay close in energy and were at least partly localised, our DFT code relaxed it in r²SCAN+rVV10 both without spin and as a triplet. For the charge of −1, where they lay 0.17 eV apart, the triplet puts an electron into the conduction band, and so isn't counted as a state of the defect; its total energy is 0.08 eV higher than the closed shell's. With the true, wider gap the defect might hold such a triplet, so the spin at −1 is unsure in r²SCAN+rVV10. No state with opposed spins and no net moment was sought.", "This method gives each carrier all of its band edge's move from r²SCAN to HSE06, or none of it, though a carrier may really take a part. Carriers in a wide orbital are given all of it, which raises the calculated state by 0.3 eV at a charge of +1, and may be too much. So the energy at a charge of +1 turns on that, and isn't settled. That leaves the list of stable charges unsettled.", "These further numbers aren't settled. A state at a charge of 0 isn't counted, since a carrier might trap itself more deeply. If it is counted, then by r²SCAN+rVV10's own states, at +1, 0 and −1, (0/−1) lies 0.13 eV below the conduction-band bottom. The formation energy in mid-gap is then 0.35 eV, under the conditions of growth that favour the defect most.", "These numbers aren't settled, and are only for information. The charges that came out stable are 0 and −1. With the Fermi level at the valence-band top, the formation energy came out at 0.62 eV at a charge of +1 and 0.58 eV or less at 0. A bound isn't a run's energy, but that of the next charge with a weakly bound carrier added.", "The remaining notes are on the crystal's structure and ground state.", "The ground state's band edges weren't searched for again with spin–orbit coupling, so its gap with that may be too wide.", "In r²SCAN+rVV10, a gap as narrow as this crystal's is often half the real one, or less."]}, "run_times": {"this_property": ["Our DFT code, r²SCAN single point (20 atoms, 3×3×3 k-mesh): 43 s on 4 vCPUs (Intel Xeon).", "Our DFT code, r²SCAN single point (20 atoms, 4×4×4 k-mesh): 16 s on 16 vCPUs (Intel Xeon).", "Our DFT code, r²SCAN single point with band energies, 3 runs (20 atoms, 28 k-points): from 14 s (bands at 15 k-points) to 22 s (bands at 46 k-points) on 16 vCPUs (AMD EPYC), summing to 55 s.", "Our DFT code, r²SCAN single point with band energies (20 atoms, 3×3×3 k-mesh, bands at 4 k-points): 22 s on 4 vCPUs (Intel Xeon).", "Our DFT code, HSE06 single point with band energies, 2 runs (20 atoms, 3×3×3 k-mesh): 8.9 min (bands at 4 k-points) and 14 min (bands at 9 k-points) on 32 vCPUs (Intel Xeon).", "Our DFT code, HSE06 single point (20 atoms, 3×3×3 k-mesh): 2.7 min on 32 vCPUs (Intel Xeon).", "Our DFT code, r²SCAN DFPT permittivity and Born charges with their ground state (20 atoms, 3×3×3 k-mesh): 8.7 min on 16 vCPUs (AMD EPYC).", "Our DFT code, r²SCAN DFPT Γ-point phonons with their ground state (20 atoms, 3×3×3 k-mesh): 59 min on 16 vCPUs (Intel Xeon).", "pydefect, finite-size charge corrections, 10 runs: 2 to 3 s each on 4 vCPUs, summing to 27 s.", "Our DFT code, r²SCAN+rVV10 relaxation of a supercell's atoms, to compare its spins (60 atoms, 1 k-point, 2 steps): 5.3 min on 4 vCPUs (Intel Xeon).", "Our DFT code, r²SCAN+rVV10 relaxation of a supercell's atoms, to compare its spins (60 atoms, 1 k-point, spin-polarised, 3 steps): 5.4 min on 16 vCPUs (Intel Xeon).", "Its runs, timed or not, include those on the perfect crystal, and any on an element, but not those behind its hull of competing phases."]}}